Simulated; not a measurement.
{"formula": "MgIrIn", "space_group": "Fddd", "property": "electric field gradients and quadrupole couplings", "method": {"name": "r²SCAN", "program": "dft", "known_error": "These runs use's own PAW data, which differ from the ground state's."}, "notes": ["The gradients are for atoms at rest. Vzz is the tensor's principal value of largest size. A coupling is the size of eQVzz/h, for the isotope's tabulated quadrupole moment Q (Stone, IAEA, INDC(NDS)-0833, 2021).", "Spin–orbit coupling is left out, which can move the gradients at and beside Ir and In. In our tests it moved some heavy elements' by next to nothing, and Bi's in Bi₂Se₃ by over half."], "caution": "Some of these results are doubtful; see the notes after them.", "values": {"sites": {"Mg": {"Vzz_1e21_V_per_m2": 3.45, "asymmetry": 0.99, "isotope": "25Mg", "quadrupole_coupling_size_MHz": 16.6, "highest_NQR_line_MHz": 4.4}, "Ir": {"Vzz_1e21_V_per_m2": -32.7, "asymmetry": 0.39, "Vzz_axis": "towards a neighbouring Ir", "isotope": "191Ir", "quadrupole_coupling_size_MHz": 645, "highest_NQR_line_MHz": 330}, "In": {"Vzz_1e21_V_per_m2": -24.6, "asymmetry": 0.82, "isotope": "115In", "quadrupole_coupling_size_MHz": 458, "highest_NQR_line_MHz": 72.1}}}, "structure": {"origin_choice": 2, "cell": {"a": 5.206, "b": 10.06, "c": 17.794}, "sites": [["Mg", "16g", 0.125, 0.125, 0.0279], ["Ir", "16g", 0.125, 0.125, 0.4959], ["In", "16f", 0.125, 0.4733, 0.125]], "relaxed_in": "r²SCAN", "starting_structure": "a calculated one, made by putting other elements into a structure from the Materials Project or the Crystallography Open Database and relaxing it with the learned potential PET-OMat"}, "ground_state": {"method": "r²SCAN", "program": "dft", "energy_above_hull_meV_per_atom": 57, "magnetic_order": "none"}, "notes_on_the_results": {"notes": ["By Löwdin's projections in the DFT code, Ir's d orbitals hold 8.42 electrons, and dxy + dx²−y² − (dxz + dyz)/2 − dz² is +0.12, with z along the axis of Vzz. These counts move charge from anions to cations, so they compare only between sites with like neighbours, and to about 0.03 electron. A positive imbalance makes Vzz more positive, but uneven p orbitals, which aren't counted, often outweigh it.", "The gradient at Ir is less sure than the known error says.", "At Mg and In, a coarser mesh of k-points may change the gradient by up to a quarter, or by 0.04 × 10²¹ V/m² where it is small.", "Where the asymmetry is near 1, Vzz's sign and axis say little.", "The remaining notes are on the crystal's structure and ground state.", "The crystal lies 57 meV per atom above another structure of this formula, one built by analogy with a form of MgRhIn, in space group P4_2/mmc."]}, "run_times": {"this_property": ["r²SCAN single point with electric field gradients (12 atoms, 768 k-points): 2.0 min on 4 vCPUs (Intel Xeon).", "r²SCAN single point with electric field gradients on a coarser k-mesh as a check (12 atoms, 500 k-points): 31 s on 4 vCPUs (Intel Xeon).", "r²SCAN single point (12 atoms, 500 k-points): 16 s on 16 vCPUs (AMD EPYC).", "Together these used 14 vCPU-minutes."]}}